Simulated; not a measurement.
{"formula": "Na6Sn2Se7", "space_group": "C2/c", "property": "orbital make-up of the electronic states", "method": {"name": "r²SCAN+rVV10, with Löwdin's projections of the states", "program": "our DFT code", "known_error": "In our tests on 61 crystals, our DFT code and VASP agreed within 0.05 eV on a centre and 1 point on a share nine times in ten, but another choice of orbitals often changes a share by 10 to 60% of itself, and typically moves a centre by 0.1 eV, or by 0.3 for an early metal's d and 0.7 for a metal's p."}, "notes": ["Our DFT code projects the states on free atoms' orbitals, made orthogonal by Löwdin's method, and our own script averages over energy, so counts and shares are approximate.", "A shell's centre is the mean energy of the middle 80% of its filled states, over all its element's atoms, and its marks are the means around their 10% and 90% points. Its count includes its share of the bonds, so a formally empty shell has one too.", "Energies are from the valence-band top, and states are counted down to −17 eV. A shell may have gaps between its marks, so its centre is a mean and needn't be a level. Weight in a distant band can pull a mark far out, and the centre too.", "The shares of the highest filled and the lowest empty state are means over any states that are degenerate with them. Those within 0.3 eV can differ, since a flatter band nearby can outweigh that state.", "The rest of the states lies in shells that aren't named, such as most elements' outer s, or in no orbital, as between the atoms. At the lowest empty state it is so large that the named shells are a poor description. Most metals' empty p shells aren't projected on, so their neighbours' counts and shares take in part of that weight.", "These states are calculated without spin–orbit coupling, which would split Se 4p and Sn 5p.", "The remaining notes are on the crystal's structure and ground state.", "The gap in r²SCAN+rVV10 is typically 20 to 30% too narrow, by our tests."], "structure": {"cell": {"a": 9.584, "b": 11.175, "c": 15.904, "beta": 105.11}, "sites": [["Na", "4a", 0, 0, 0], ["Na", "4e", 0, 0.0724, 0.25], ["Na", "8f", 0.1095, 0.356, 0.5745], ["Na", "8f", 0.2216, 0.23, 0.8611], ["Sn", "8f", 0.1594, 0.4129, 0.3656], ["Se", "4e", 0, 0.5498, 0.25], ["Se", "8f", 0.0413, 0.2257, 0.3983], ["Se", "8f", 0.1145, 0.1343, 0.6791], ["Se", "8f", 0.2009, 0.4325, 0.9853]], "relaxed_in": "r²SCAN+rVV10", "starting_structure": "a measured one from the Crystallography Open Database"}, "values": {"filled_shells": {"Sn 5s": {"electrons_per_atom": 1.2, "centre_eV": -7.64, "lower_mark_eV": -12.8, "upper_mark_eV": -5.8}, "Sn 5p": {"electrons_per_atom": 2.1, "centre_eV": null, "lower_mark_eV": null, "upper_mark_eV": -1.9}, "Se 4p": {"electrons_per_atom": 4.9, "centre_eV": -1.38, "lower_mark_eV": -3.6, "upper_mark_eV": -0.3}}, "shares_within_0.3_eV_of_the_valence_band_top_percent": {"Se 4p": 97, "the rest": 2}, "shares_within_0.3_eV_of_the_conduction_band_bottom_percent": {"Se 4p": 41, "Sn 5s": 22, "Sn 5p": 1, "the rest": 36}, "shares_of_the_highest_filled_state_percent": {"Se 4p": 98, "the rest": 2}, "shares_of_the_lowest_empty_state_percent": {"Se 4p": 33, "Sn 5s": 19, "the rest": 48}}, "ground_state": {"method": "r²SCAN+rVV10", "program": "our DFT code", "energy_above_hull_meV_per_atom": 17, "magnetic_order": "none"}, "notes_on_the_results": {"notes": ["Part of Sn 5p lies far down, among the s bands, which pull its lower mark down to −11.8 eV, and can pull its centre too, which comes out at −4.67 eV, so neither is given as a value."]}, "run_times": {"this_property": ["Our DFT code, r²SCAN+rVV10 single point with density of states (30 atoms, 48 k-points, 256-point k-mesh for the density of states): 4.3 min on 16 vCPUs (AMD EPYC)."]}}